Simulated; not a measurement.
{"formula": "Mg17In12", "space_group": "I-43m", "property": "relaxed structure and formation energy", "method": {"name": "r²SCAN", "program": "dft", "known_error": "On alloys and other crystals with few anions or none in our tests, it missed measured formation enthalpies by 0.05 eV per atom and volumes by 1.5% on average. Its competing phases and elements may have used any of our builds. Put on one zero, their energies agreed within 0.13 meV per atom in nine of ten, but about one magnetic run in fifty ended in another state."}, "notes": ["A learned potential took the relaxation's first steps, and DFT finished it. No distortion of lower symmetry was looked for, except any that an order of spins or orbitals brings, so the crystal may be unstable against one.", "The hull is built from a list of measured and predicted phases of these elements, in the same method. Most of those were relaxed by a learned potential and then loosely by DFT, which in a few left the potential's cell as it was.", "The states at the Fermi level are averaged over about 0.1 eV.", "A label such as Mg1 counts that element's sites, in the structure's order.", "The formation energy is relative to hcp Mg and tetragonal In.", "Our list of phases has no other structure of this formula, so none was compared."], "structure": {"cell": {"a": 11.034}, "sites": [["Mg", "2a", 0, 0, 0], ["Mg", "8c", 0.1682, 0.1682, 0.1682], ["Mg", "24g", 0.1428, 0.1428, 0.4544], ["In", "24g", 0.094, 0.094, 0.711]], "relaxed_in": "r²SCAN", "before_relaxation": {"source": "a calculated one from the Alexandria database", "space_group": "I-43m", "cell": {"a": 11.142}, "sites": [["Mg", "2a", 0, 0, 0], ["Mg", "8c", 0.1677, 0.1677, 0.1677], ["Mg", "24g", 0.1412, 0.1412, 0.4527], ["In", "24g", 0.0946, 0.0946, 0.7103]]}}, "values": {"formation_energy_eV_per_atom": -0.086, "energy_above_hull_meV_per_atom": 47, "cohesive_energy_eV_per_atom": 2.08, "band_gap_eV": 0.0, "states_at_fermi_level_per_eV_per_atom": 0.37, "unenhanced_sommerfeld_coefficient_mJ_per_K2_per_mol_of_atoms": 0.87, "density_g_per_cm3": 4.43, "volume_Å3_per_atom": 23.16, "magnetic_order": "none", "dimensions_of_bonding": 3, "is_polar": false, "nearest_neighbours_Å": {"Mg–In": 2.93, "Mg–Mg": 3.18}, "neighbours": {"Mg1": "4 Mg at 3.21 Å and 12 In at 3.51 Å", "Mg2": "4 Mg (3 at 3.18 and 1 at 3.21 Å) and 6 In at 3.29 Å", "Mg3": "5 In (1 at 2.93, 2 at 3.05 and 2 at 3.23 Å) and 7 Mg (1 at 3.18, 2 at 3.31 and 4 at 3.33 Å)", "In": "8 Mg at 2.93 to 3.51 Å and 3 In (1 at 2.93 and 2 at 3.04 Å)"}, "lowest_mixture_of_other_formulas": [{"formula": "Mg2In", "space_group": "P-62m", "share_of_atoms": 0.517, "formation_energy_eV_per_atom": -0.13, "structure_is_from": "the Materials Project"}, {"formula": "MgIn", "space_group": "P4/mmm", "share_of_atoms": 0.483, "formation_energy_eV_per_atom": -0.136, "structure_is_from": "the Materials Project"}], "energy_above_that_mixture_meV_per_atom": 47}, "notes_on_the_results": {"notes": ["The relaxed crystal is itself among the listed phases, one built by analogy with a form of Mg₁₇Al₁₂.", "No lower state came from starting with parallel or opposed spins."]}, "run_times": {"relaxation_and_ground_state": ["The learned potential PET-MAD, first guess at the structure, which DFT may not use (29 atoms): 18 s on 4 vCPUs (AMD EPYC).", "r²SCAN single point, 2 runs (29 atoms): 55 s (4×4×4 k-mesh, light settings) and 75 s (3×3×3 k-mesh, spin-polarised) on 4 vCPUs (Intel Xeon).", "r²SCAN single point, 9 runs: from 20 s (29 atoms, 6×6×6 k-mesh) to 1.8 min (58 atoms, 32 k-points, spin-polarised, light settings) on 16 vCPUs (Intel Xeon), summing to 6.6 min.", "r²SCAN relaxation (29 atoms, 4×4×4 k-mesh, 4 steps): 27 s on 16 vCPUs (Intel Xeon).", "r²SCAN single point with band energies (29 atoms, 4×4×4 k-mesh, bands at 32 k-points): 34 s on 16 vCPUs (Intel Xeon).", "Together these used 2.2 vCPU-hours."]}}